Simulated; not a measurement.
{"formula": "KBaMnO4", "space_group": "Pnma", "property": "band gap", "method": {"name": "HSE06, without phonons or spin–orbit coupling", "program": "dft", "known_error": "In our tests on 44 magnetic insulators of 3d metals, HSE06 missed the measured gap, mostly an edge of absorption, by 0.7 eV on average, and was usually too wide."}, "notes": ["The least direct gap is taken within one spin.", "Excitations within a partly filled d shell can absorb light far below this gap.", "Coordinates of k are in the reciprocal axes of the conventional cell.", "The remaining notes are on the crystal's structure and ground state.", "r²SCAN+U can choose the wrong magnetic order, or give one to a crystal that really has none."], "caution": "The crystal's structure or ground state is in some doubt; see the notes after the results.", "structure": {"cell": {"a": 7.779, "b": 5.802, "c": 10.285}, "sites": [["K", "4c", 0.1584, 0.25, 0.0807], ["Ba", "4c", 0.4906, 0.25, 0.8072], ["Mn", "4c", 0.2327, 0.25, 0.4184], ["O", "4c", 0.0156, 0.25, 0.4189], ["O", "4c", 0.3047, 0.25, 0.5743], ["O", "8d", 0.197, 0.51, 0.8428]], "relaxed_in": "r²SCAN+U (U = 1.7 eV on Mn)", "starting_structure": "a calculated one from the Materials Project"}, "values": {"band_gap_eV": 3.5, "gap_type": "indirect", "valence_top_at": "Γ", "conduction_bottom_at": "zone-boundary point k = (0, 0.5, 0.5)", "least_direct_gap_eV": 3.59, "least_direct_gap_at": "Γ", "sizes_of_the_largest_moments_within_atomic_spheres_μB": {"Mn": 1.55}}, "ground_state": {"method": "r²SCAN+U", "program": "dft", "energy_above_hull_meV_per_atom": 0, "band_gap_eV": 2.1, "magnetic_order": "ferromagnetic", "kind_of_order_is_decided_in_this_method": false}, "notes_on_the_results": {"notes": ["Both edges belong to the majority spin.", "The remaining notes are on the crystal's structure and ground state.", "The magnetic order is undecided, since the lowest states are too close to rank with confidence.", "The gap depends on the order: in r²SCAN+U and on the same k-points, another state, with opposed spins and no net moment, has a gap that is 0.11 eV wider."]}, "run_times": {"this_property": ["HSE06 single point with band energies (28 atoms, 18 k-points, bands at 9 k-points, spin-polarised): 1.8 min on 16 vCPUs (AMD EPYC)."]}}